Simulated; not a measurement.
{"formula": "Ce2OCl3", "space_group": "C2/m", "property": "refractive index and optical absorption", "method": {"name": "r²SCAN+U by independent particles, moved to HSE06's gap, without excitons, local fields, phonons or spin–orbit coupling", "program": "dft", "known_error": "We have no test on magnets, and in our tests on 54 other crystals with direct gaps over 1.2 eV, it missed the refractive index measured below the gap by 3% on average."}, "notes": ["Spin–orbit coupling, which is left out, splits a partly filled f shell, and may change the gap and this spectrum markedly.", "The onsets share the error of HSE06's gap. We have no test on such magnets, and in our tests on 44 magnetic insulators of 3d metals HSE06 missed the measured gap by 0.7 eV on average.", "Coordinates of k are in the reciprocal axes of the conventional cell.", "The remaining notes are on the crystal's structure and ground state.", "In our tests on UO₂, CeO₂ and CeF₃, the gap in r²SCAN+U was about 1 to 3 eV too narrow (against the measured gaps in Chen and Kaltsoyannis, J. Phys. Chem. C 126, 11426, 2022; Lukens et al., Chemical Science, 2023; and Itoh et al., Journal of Luminescence, 2009).", "r²SCAN+U can choose the wrong magnetic order, or give one to a crystal that really has none."], "caution": "Some of these results are doubtful; see the notes after them.", "structure": {"cell": {"a": 15.81, "b": 4.109, "c": 10.516, "beta": 117.33}, "sites": [["Ce", "4i", 0.0901, 0, 0.4487], ["Ce", "4i", 0.3678, 0, 0.2093], ["O", "4i", 0.0796, 0, 0.6666], ["Cl", "4i", 0.1622, 0, 0.0107], ["Cl", "4i", 0.2675, 0, 0.3823], ["Cl", "4i", 0.4472, 0, 0.7692]], "relaxed_in": "r²SCAN+U (U = 1 eV on Ce)", "starting_structure": "a calculated one from the Alexandria database"}, "values": {"refractive_index_at_long_wavelengths": 2.2, "electronic_permittivity": 4.82, "refractive_index_at_589_nm": 1.75, "refractive_index_at_589_nm_by_polarisation": {"at 47° from c": 1.79, "along b": 1.38, "at 20° from a": 2.42}, "birefringence_at_long_wavelengths": 0.083, "birefringence_at_589_nm": 1.037, "abbe_number": null, "onset_of_direct_absorption_at_1_per_μm_eV": 1.79, "onset_above_band_gap_eV": 0.13, "onset_of_direct_absorption_at_10_per_μm_eV": 1.81, "direct_absorption_at_589_nm_per_μm": 26, "efficiency_of_an_ideal_solar_cell_0.5_μm_thick_by_direct_absorption_percent": 22.4}, "ground_state": {"method": "r²SCAN+U", "program": "dft", "energy_above_hull_meV_per_atom": 2, "magnetic_order": "antiferromagnetic"}, "notes_on_the_results": {"notes": ["Every transition is moved up by 0.98 eV, which makes the least direct gap 1.79 eV, as in HSE06. The band gap in HSE06 is 1.66 eV, and without phonons nothing is absorbed between the two.", "The transition across r²SCAN+U's least direct gap, at the zone-boundary point k = (0.5, 0.5, 0), is forbidden or nearly so: its Kane energy 2|p|²/m is under 0.01 eV. No transition at that point up to 3.0 eV higher has a mean Kane energy of 1 eV. But absorption is strong just above that gap, so the transition across the least direct gap doesn't describe the edge.", "Up to 9 eV, the mean ε₂, smoothed by 0.1 eV, has peaks of 3.9 at 2.0 eV, 3.7 at 2.6 eV, 3.3 at 3.8 eV and 1.1 at 4.7 eV.", "Light of 589 nm lies above the direct gap, so the index there is the real part of a complex one, which we haven't tested and which can change fast with the wavelength. The mean index rises by 0.3188 from 656 to 486 nm, for an Abbe number of 2.2, which doesn't count, since the crystal absorbs at or near those wavelengths.", "Sunlight (AM1.5G) offers 23.8 mA/cm² above the band gap of 1.66 eV, of which a film 500 nm thick on a mirror, with no reflection at its front, absorbs 18.0 by direct transitions. With only the radiative loss of a perfect absorber with that gap, a film's efficiency would be 22.4%. That is as uncertain as the absorption near the edge.", "The shift exceeds the gap that it corrects, so the strength of the absorption near the edge is uncertain. Where that absorption is strong, the index is uncertain too, even at long wavelengths. In a magnet one shift for all transitions is crude, and those within an ion's own shell, which colour many such crystals, are missing. r²SCAN+U misplaces the f levels of Ce, so the transitions from or to them are unreliable."]}, "run_times": {"this_property": ["HSE06 single point with band energies (12 atoms, 24 k-points, bands at 2 k-points, spin-polarised): 13 min on 16 vCPUs (AMD EPYC).", "r²SCAN+U single point with independent-particle optics, 2 runs (12 atoms, 144 k-points, spin-polarised): 2.0 min (1 k-point for the optics, 67 empty bands) and 13 min (104 empty bands, k·p interpolation between the k-points) on 16 vCPUs (AMD EPYC).", "Together these used 7.5 vCPU-hours."]}}